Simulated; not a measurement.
{"formula": "PbSe", "space_group": "Fm-3m", "property": "the elastic constants, and the bulk, shear and Young's moduli", "method": {"name": "small strains, starting from the crystal as relaxed in PBE", "program": "our DFT code", "run_in": "PBE", "as_run": ["Our DFT code strained the relaxed crystal, in PBE."], "in_general": "The cell is strained slightly along each independent direction, its atoms are relaxed, and the elastic constants are read from the stresses, in the ground state's own method and magnetic order. The moduli are Hill's means for a dense polycrystal at 0 K. They say how a perfect crystal gives at first, and nothing of when it yields or breaks. Our DFT code, VASP or ABINIT gives the forces and stresses, and our own scripts fit the constants to them. Outside our DFT code they also relax the atoms, and they correct VASP's stress for its cutoff."}, "notes": ["Our DFT code strained the relaxed crystal, in PBE."], "values": {"bulk_modulus_in_GPa": 47, "shear_modulus_in_GPa": 27, "Young's_modulus_in_GPa": 69}, "structure": {"cell": {"a": 6.217}, "sites": [["Pb", "4a", 0, 0, 0], ["Se", "4b", 0.5, 0.5, 0.5]], "relaxed_in": "PBE", "starting_structure": "a measured one from the Crystallography Open Database"}, "notes_on_the_results": {"notes": ["Elastic constants in GPa (atoms relaxed under strains of about 1%): C₁₁ = 116, C₁₂ = 12.5, C₄₄ = 17.3.", "A polycrystal, by Hill's mean: bulk modulus 47.0 GPa, shear modulus 27.3 GPa, Young's modulus 68.7 GPa, Poisson's ratio 0.26."]}, "run_times": {"this_calculation": ["Our DFT code, PBE relaxation in a fixed cell for the elastic constants, 2 runs (2 atoms, 1,024 k-points, 1 step): 3 to 4 s each on 4 vCPUs (Intel Xeon)."]}}